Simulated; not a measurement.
{"formula": "Rh2In", "space_group": "Pnma", "property": "Bader charges", "method": {"name": "r²SCAN, with Bader's analysis of the density", "program": "our DFT code", "known_error": "In our tests on over 100 crystals, our DFT code's and VASP's mean charges of an element differed by 0.01 e in the median, and by about 0.3 e at most, in perchlorates, where our DFT code's match a calculation with all the electrons."}, "notes": ["A Bader charge is not an oxidation state: in a salt it's usually smaller, and in an alloy it also counts how the atoms share the space.", "Our own script averages the atoms' charges, and gives any maximum of the density on a bond between two like atoms of a non-metal or metalloid to those atoms.", "Electrons between the atoms, as in an electride, count as an atom's unless the density has a maximum there."], "structure": {"cell": {"a": 5.543, "b": 4.122, "c": 8.216}, "sites": [["Rh", "4c", 0.0904, 0.25, 0.2444], ["Rh", "4c", 0.1417, 0.25, 0.5737], ["In", "4c", 0.1531, 0.25, 0.9031]], "relaxed_in": "r²SCAN", "starting_structure": "a calculated one from the Alexandria database"}, "values": {"mean_charges_e": {"Rh": -0.37, "In": 0.74}, "mean_basin_volumes_Å3": {"Rh": 16.4, "In": 14.2}}, "ground_state": {"method": "r²SCAN", "program": "our DFT code", "energy_above_hull_meV_per_atom": 98, "magnetic_order": "none"}, "run_times": {"this_property": ["Our DFT code, r²SCAN single point with Bader charges (12 atoms, 490 k-points): 16 s on 16 vCPUs (Intel Xeon)."]}}